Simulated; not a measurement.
{"formula": "SiSe2", "space_group": "I4/mcm", "property": "point defect", "of": {"defect": "N on Se's site"}, "method": {"name": "r²SCAN+rVV10 supercell at one k-point, searched from several starting structures in PBEsol, corrected for its size, and set against HSE06's band edges", "program": "VASP 6.6.1, with our DFT code for the band edges and the permittivity, and pydefect 0.10.1 for the correction", "known_error": "Twenty-four acceptors' levels were 0.26 eV from measured ones on average, and mostly too deep; formation energies were 0.5 eV off for Schottky and Frenkel pairs, nearly all in halides, and a like calculation of neutral oxygen vacancies was 0.8 eV off."}, "notes": ["Charges from +1 to −1 were calculated, in a supercell of 48 atoms whose images lie 11.8 Å apart. There, at one mean-value k-point, away from Γ, VASP relaxed eight defect structures with PBEsol, and then, with r²SCAN+rVV10, the best at each charge that the defect held. A relaxation stops, often at its first step in the second functional, once it is predicted to gain under 4 meV more in the first or 8 meV in the second, and that gain is counted. One that runs out of steps may have up to 50 meV left. The size correction (after Kumagai and Oba) uses a static permittivity of 4.2 to 9.0 by axis.", "Only the nearest neighbours are listed, so longer bonds may be left out.", "The remaining notes are on the crystal's structure and ground state.", "The gap in r²SCAN+rVV10 is typically 20 to 30% too narrow, by our tests."], "caution": "Some of these results are doubtful; see the notes after them.", "structure": {"cell": {"a": 7.822, "c": 5.91}, "sites": [["Si", "4b", 0, 0.5, 0.25], ["Se", "8h", 0.1573, 0.6573, 0]], "relaxed_in": "r²SCAN+rVV10", "starting_structure": "a calculated one from the Materials Project"}, "values": {"stable_charges": null, "transition_levels": null, "formation_energy_with_fermi_level_at_valence_band_top_eV": null, "formation_energy_with_fermi_level_in_mid_gap_eV": null}, "ground_state": {"method": "r²SCAN+rVV10", "program": "our DFT code", "energy_above_hull_meV_per_atom": 30, "magnetic_order": "none"}, "notes_on_the_results": {"notes": ["The band edges are HSE06's, by our DFT code, 2.5 eV apart. Aligned by the mean electrostatic potential, HSE06's valence-band top lies 0.35 eV below r²SCAN+rVV10's, and its conduction-band bottom 0.25 eV above r²SCAN+rVV10's, whose gap is 1.90 eV with the supercell's settings. Unless it is said below, a deep level stays put while those edges move, so its depth changes by that edge's shift.", "The defect's levels aren't settled, since at a charge of +1 the whole cell rearranged. Started from the same rearrangement, the perfect supercell gains nothing that matters in PBEsol, so the rearrangement is the defect's own, and reaches too far for this cell.", "The study goes on without counting those runs of the defect, so none of the numbers below is settled. As the Fermi level rises through the gap, the defect's charge goes from 0 to −1. (0/−1) lies 1.06 eV above the valence-band top and 1.45 eV below the conduction-band bottom: its hole traps itself on and around one Se (one with 2 Si neighbours). That comes from the closed shell's own orbital, counted from the band edge, which avoids the self-interaction that spreads such a carrier. This level moves with that edge, so HSE06's shift is no part of its depth.", "At a charge of −1, it has 2 Si at 1.68 Å, where Se had 2 Si at 2.28 Å, and lies 0.6 Å off the site. At a charge of 0 the defect has the trapped hole. 43% of its orbital is on one Se, with 25% on one N and 6% on another Se nearby. The first Se's 2 bonds to Si, of 2.33 Å, lengthen by 0.02 Å.", "Formation energy, not settled: 2.45 eV with the Fermi level in mid-gap (2.64 eV at the valence-band top and 1.19 eV at the conduction-band bottom), under the conditions of growth that favour the defect most, with chemical potentials, counted from the elements at 0 K, of −1.28 eV for N and 0.00 eV for Se, in equilibrium with elemental Se and solid Si₃N₄ from the Materials Project.", "At a charge of 0 the defect can capture an electron from the conduction-band bottom, which frees 1.45 eV. Its luminescence isn't settled, since its levels aren't, so these numbers are only for information. The atoms then move, by 1.2 amu^½ Å in mass-weighted distance, and give 0.19 eV to phonons, so the emission peaks at 1.25 eV. Of that relaxation, 0.08 eV is the correction for the cell's size, mostly for the ions' polarisation beyond it. The motion and its forces are only those within the cell. By the forces that set off that motion, the phonons' mean energy is 62 meV, and so the Huang–Rhys factor is 3.1. That makes the band 0.26 eV wide at half its height in the cold, and 0.28 eV at 300 K. The two states' parabolas cross 2.0 eV up, which is the classical barrier to capture without light. Any error in HSE06's gap passes into these energies.", "At a charge of +1 at least one starting structure didn't settle, or rearranged the whole cell, and is left out.", "These further numbers aren't settled. A state at a charge of +1 isn't counted, since the whole cell rearranged. If it is counted, then by r²SCAN+rVV10's own states, at +1, 0 and −1, without the trapped one, (+1/0) lies 0.07 eV above the valence-band top.", "The remaining notes are on the crystal's structure and ground state.", "The crystal lies 30 meV per atom above another structure of this formula, one built by analogy with a form of SiS₂, in space group P2_1/c, whose strongest bonds, judged by their lengths, form layers."]}, "run_times": {"this_property": ["Our DFT code, r²SCAN single point, 2 runs (6 atoms): 5 s (45 k-points) and 7 s (256 k-points) on 4 vCPUs (AMD EPYC).", "Our DFT code, r²SCAN single point with band energies, 3 runs (6 atoms, 45 k-points): from 5 s (bands at 25 k-points) to 10 s (bands at 60 k-points) on 4 vCPUs (AMD EPYC), summing to 22 s.", "Our DFT code, HSE06 single point with band energies (6 atoms, 45 k-points, bands at 3 k-points): 19 s on 16 vCPUs (Intel Xeon).", "Our DFT code, r²SCAN single point with band energies (6 atoms, 5×5×5 k-mesh, bands at 4 k-points): 5 s on 4 vCPUs (Intel Xeon).", "Our DFT code, r²SCAN DFPT Γ-point phonons, permittivity and Born charges with their ground state (6 atoms, 96 k-points, further k-points of its own for the field's response): 21 s on 16 vCPUs (Intel Xeon).", "pydefect, finite-size charge corrections, 16 runs: 2 to 3 s each on 4 vCPUs (Intel Xeon), summing to 36 s.", "Its runs, timed or not, include those on the perfect crystal, and any on an element, but not those behind its hull of competing phases."]}}